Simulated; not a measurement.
{"formula": "LiYSiO4", "space_group": "Pnma", "property": "orbital make-up of the electronic states", "method": {"name": "r²SCAN, with Löwdin's projections of the states", "program": "our DFT code", "known_error": "In our tests on 61 crystals, our DFT code and VASP agreed within 0.05 eV on a centre and 1 point on a share nine times in ten, but another choice of orbitals often changes a share by 10 to 60% of itself, and typically moves a centre by 0.1 eV, or by 0.3 for an early metal's d and 0.7 for a metal's p."}, "notes": ["Our DFT code projects the states on free atoms' orbitals, made orthogonal by Löwdin's method, and our own script averages over energy, so counts and shares are approximate.", "A shell's centre is the mean energy of the middle 80% of its filled states, over all its element's atoms, and its marks are the means around their 10% and 90% points. Its count includes its share of the bonds, so a formally empty shell has one too.", "What a shell has below the lowest energy that is counted, as in the 2s bands of N, O and F, is left out, so its count can be short.", "Energies are from the valence-band top, and states are counted down to −12 eV. A shell may have gaps between its marks, so its centre is a mean and needn't be a level. Weight in a distant band can pull a mark far out, and the centre too.", "The shares of the highest filled and the lowest empty state are means over any states that are degenerate with them. Those within 0.3 eV can differ, since a flatter band nearby can outweigh that state.", "The d shell of Y is wide enough to take in part of the neighbours' states, so its weight in the filled states can be too high.", "The remaining notes are on the crystal's structure and ground state.", "The gap in r²SCAN is typically 20 to 30% too narrow, by our tests."], "caution": "Some of these results are doubtful; see the notes after them.", "values": {"filled_shells": {"Y 4d": {"electrons_per_atom": 1.1, "centre_eV": -2.68, "lower_mark_eV": -4.7, "upper_mark_eV": -0.9}, "Si 3p": {"electrons_per_atom": 0.9, "centre_eV": -3.6, "lower_mark_eV": -4.2, "upper_mark_eV": -2.1}, "O 2p": {"electrons_per_atom": 5.1, "centre_eV": -2.01, "lower_mark_eV": -4.4, "upper_mark_eV": -0.4}}, "shares_within_0.3_eV_of_the_valence_band_top_percent": {"O 2p": 97, "Y 4d": 1, "the rest": 2}, "shares_within_0.3_eV_of_the_conduction_band_bottom_percent": {"Y 4d": 25, "O 2p": 4, "Si 3p": 2, "the rest": 69}, "shares_of_the_highest_filled_state_percent": {"O 2p": 98, "the rest": 2}, "shares_of_the_lowest_empty_state_percent": {"Y 4d": 20, "O 2p": 2, "Si 3p": 1, "the rest": 76}}, "structure": {"cell": {"a": 10.787, "b": 6.33, "c": 4.902}, "sites": [["Li", "4a", 0, 0, 0], ["Y", "4c", 0.2218, 0.25, 0.4659], ["Si", "4c", 0.4148, 0.25, 0.9059], ["O", "4c", 0.0528, 0.25, 0.7243], ["O", "4c", 0.4062, 0.25, 0.2332], ["O", "8d", 0.1594, 0.5484, 0.2649]], "relaxed_in": "r²SCAN", "starting_structure": "a calculated one from the Materials Cloud three-dimensional crystals database, as copied in the data set Massive Atomic Diversity"}, "ground_state": {"method": "r²SCAN", "program": "our DFT code", "energy_above_hull_meV_per_atom": 16, "magnetic_order": "none"}, "notes_on_the_results": {"notes": ["The rest of the states lies in shells that aren't named, such as most elements' outer s, or in no orbital, as between the atoms. At the conduction-band bottom it is so large that the named shells are a poor description. Most metals' empty p shells aren't projected on, so their neighbours' counts and shares take in part of that weight.", "The remaining notes are on the crystal's structure and ground state.", "The crystal lies 16 meV per atom above another structure of this formula, one from the Materials Project in space group P2_1/c."]}, "run_times": {"this_property": ["Our DFT code, r²SCAN single point with density of states (28 atoms, 60 k-points, 648-point k-mesh for the density of states): 36 s on 16 vCPUs (AMD EPYC)."]}}